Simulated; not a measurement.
{"layers_of": "I", "formula": "I", "series": "Only the coverage changes.", "face": "CoSi₂(110)", "about": "Part of a network of reactions for the thermal atomic layer deposition of CoSi2 on itself. The slab was cut from the crystal at rev-vdW-DF2's lattice (a = 5.349 Å), and is 7.6 Å thick, with its lowest 60% of atoms held and Co and Si outermost. In rev-vdW-DF2 its surface energy is 16% above that of the lowest face that was tried, (111), at chemical potentials midway between those of the film's equilibria with its two neighbouring solids. In rev-vdW-DF2's tests of this slab with Cl, CO and an adatom, a finer k-mesh than the energies' moved an energy of adsorption by up to 0.03 eV (1.8%), a wider cell (where the site was the same) by 0.02 eV (1.3%), and more held layers by 0.03 eV (1.8%), where the percentages are of those energies' mean size.", "method": "Plane-wave PAW DFT in our DFT code. rev-vdW-DF2 made the structures and vibrations, from starts that learned potentials proposed, and r²SCAN+rVV10, optB88-vdW and RPBE are single points on those structures. optB88-vdW is close kin to rev-vdW-DF2, so their agreement shows little. RPBE has no dispersion, so it binds large fragments too weakly, to the slab and to each other. A star marks what is adsorbed. Energies are electronic, with no zero-point energy unless they say so. PET-MAD ran with D3 dispersion. The slab is Co30Si60, with its lowest 54 atoms held, in a cell of 1.21 nm² by 22.5 Å, with a dipole correction. Its k-mesh is 2×2 shifted for structures and 3×3 shifted for energies, which are extrapolated from a Gaussian smearing of 0.2 eV. Each energy had a search for lower electronic states. rev-vdW-DF2's also tested for a magnet, and the other methods have spin only where it found one. Each layer is the lowest that was found with every copy whole and touching the slab, and with no atom of the slab over about 1.8 Å from its site. It has to repeat with the cell, so an order that doesn't fit is missed. Copies may not come within bonding distance, of about 1.25 single bonds, except by metal, Si or B atoms, or as bare P. Nothing here tests a layer against breaking up, or against a compound of the film.", "known_errors": ["Against 9 binding energies of H, O and small molecules on Ru, Rh and Ir, derived from measurements, the mean absolute error was 0.33 eV (29% of the mean size) in rev-vdW-DF2, 0.49 (43%) in r²SCAN+rVV10, 0.33 (29%) in optB88-vdW and 0.29 (25%) in RPBE. In rev-vdW-DF2, all of them were too strong. RPBE's error is mostly that of NH₃ and two alkanes, which it binds too weakly or not at all. In rev-vdW-DF2, 7 differences between them of over 0.2 eV (0.61 on average) were 25% off, and 100% had the right sign. So rev-vdW-DF2 missed our pass mark (0.2 eV and 25%, with differences under 50% off and 85% right in sign). Trends between faces are barely tested. No measured case had a halogen, a precursor or a large ligand, or was on Mo or a compound.", "Against the 7 densest layers seen in vacuum on Ru and Rh, the mean absolute error was 0.10 of a layer (17% of the mean size) in rev-vdW-DF2, 0.14 (23%) in r²SCAN+rVV10, 0.10 (17%) in optB88-vdW and 0.08 (14%) in RPBE. Ours end where one more molecule binds by under 30 kT, partly at assumed temperatures, and Cl's and Br's were 56% and 31% too dense in rev-vdW-DF2, though slow sticking may limit the measured ones. Against 2 measured falls of binding with coverage on Ru, the mean absolute error was 0.18 eV (41% of the mean size) in rev-vdW-DF2, 0.15 (34%) in r²SCAN+rVV10, 0.18 (40%) in optB88-vdW and 0.07 (16%) in RPBE. So rev-vdW-DF2 met our pass mark (20% in the layers, and 0.2 eV and 50% in the falls). No measured case was of a large ligand, or on Mo or a compound.", "For 42 random fragments and faces, a search twice as long from another seed differed by 0.010 eV a copy on average over 216 counts (4% of their mean change with coverage), and 0.24 at worst, where no atom of the slab had moved by over 0.8 Å. Where one had, it was 0.037 eV a copy on average over 69 counts (11% of their mean change with coverage), and 0.23 at worst.", "In 54 random cases with no spin in the narrower cells, VASP's r²SCAN+rVV10 gave the changes in a copy's mean energy with coverage within 0.011 eV of this program's on average (2.4% of their mean size), and 0.05 eV at worst."], "search": "At each count the learned potential PET-MAD began 64 to 80 relaxations, of ordered and random arrangements and of changes to the lowest. Another learned potential also ranked the lowest, with short anneals. DFT relaxed up to 4 of each count, and a lower one may exist.", "reaction": "½ I2(g) → I*", "how_to_read": "A further copy's energy is the mean for those added since the row before. Structures have z from the clean slab's highest atom. Only the last listed copy vibrates, with everything else still, and it needn't be a typical one.", "clean_face_in_rev-vdW-DF2": {"sides_Å": [[11.35, 0.0], [-3.78, 10.7]], "repeats_of_its_smallest_cell": 6, "work_function_eV": 5.09, "highest_atoms_Å": "Co 0.63 6.24 -1.92; Co 5.67 8.02 -1.92; Co 1.89 2.67 -1.93; Co 6.94 4.46 -1.93; Co -0.63 9.81 -1.93; Co 8.20 0.89 -1.92; Si 1.27 8.47 -1.87; Si 6.31 10.26 -1.87; Si 2.53 4.91 -1.87; Si 7.57 6.69 -1.87; Si 3.79 1.34 -1.87; Si 8.84 3.12 -1.87; Si -1.27 7.58 -1.87; Si 3.77 9.36 -1.87; Si -0.01 4.01 -1.87; Si 5.03 5.79 -1.87; Si 1.25 0.44 -1.87; Si 6.29 2.23 -1.87; Co -2.52 7.13 0.00; Co 2.52 8.92 0.00; Co -1.26 3.57 0.00; Co 3.78 5.35 0.00; Co 0.00 0.00 0.00; Co 5.04 1.78 0.00; Si -0.63 5.80 -0.04; Si 4.41 7.58 -0.04; Si 0.64 2.23 -0.03; Si 5.68 4.01 -0.04; Si -1.88 9.37 -0.03; Si 6.94 0.45 -0.04; Si 1.89 6.68 -0.04; Si 6.93 8.47 -0.04; Si 3.15 3.12 -0.03; Si 8.19 4.90 -0.03; Si 0.62 10.25 -0.03; Si 9.45 1.33 -0.04"}, "layers": [{"copies": 1, "per_nm²": 0.8, "each_further_copy_eV": {"rev-vdW-DF2": -1.51, "r²SCAN+rVV10": -1.75, "optB88-vdW": -1.48, "RPBE": -1.05, "range": "0.70 eV, 48% of their mean size (0.27 eV without RPBE)", "signs": "agree"}, "in_rev-vdW-DF2": {"copies_by_their_bonds": {"I to 1 Co and 1 Si": 1}, "bonds_to_the_slab_Å": {"I–Co": "2.65", "I–Si": "2.70"}, "mean_bader_charge_e": -0.28, "work_function_eV": 5.0, "largest_move_of_a_slab_atom_Å": 0.16, "the_last_copy's_wavenumbers_cm-1": "34 54 111", "structure_Å": "I 5.05 6.30 2.15"}}, {"copies": 2, "per_nm²": 1.6, "each_further_copy_eV": {"rev-vdW-DF2": -1.49, "r²SCAN+rVV10": -1.69, "optB88-vdW": -1.44, "RPBE": -0.97, "range": "0.72 eV, 52% of their mean size (0.25 eV without RPBE)", "signs": "agree"}, "mean_of_all_copies_eV": {"rev-vdW-DF2": -1.5, "r²SCAN+rVV10": -1.72, "optB88-vdW": -1.46, "RPBE": -1.01}, "in_rev-vdW-DF2": {"copies_by_their_bonds": {"I to 1 Co and 1 Si": 2}, "bonds_to_the_slab_Å": {"I–Co": "2.64", "I–Si": "2.71"}, "to_the_nearest_other_copy_Å": "4.12", "mean_bader_charge_e": -0.28, "work_function_eV": 4.9, "largest_move_of_a_slab_atom_Å": 0.13, "the_last_copy's_wavenumbers_cm-1": "47 53 113", "structure_Å": "I 5.03 6.30 2.17; I 1.27 7.97 2.16"}}, {"copies": 3, "per_nm²": 2.5, "each_further_copy_eV": {"rev-vdW-DF2": -1.53, "r²SCAN+rVV10": -1.81, "optB88-vdW": -1.48, "RPBE": -0.99, "range": "0.82 eV, 56% of their mean size (0.33 eV without RPBE)", "signs": "agree"}, "mean_of_all_copies_eV": {"rev-vdW-DF2": -1.51, "r²SCAN+rVV10": -1.75, "optB88-vdW": -1.47, "RPBE": -1.0}, "in_rev-vdW-DF2": {"copies_by_their_bonds": {"I to 1 Co and 1 Si": 3}, "bonds_to_the_slab_Å": {"I–Co": "2.62 to 2.63", "I–Si": "2.67 to 2.77"}, "to_the_nearest_other_copy_Å": "3.99 to 4.08", "mean_bader_charge_e": -0.27, "work_function_eV": 4.82, "largest_move_of_a_slab_atom_Å": 0.17, "the_last_copy's_wavenumbers_cm-1": "42 50 111", "structure_Å": "I 1.25 8.05 2.16; I 4.97 6.35 2.17; I 6.34 2.60 2.14"}}, {"copies": 4, "per_nm²": 3.3, "each_further_copy_eV": {"rev-vdW-DF2": -1.49, "r²SCAN+rVV10": -1.71, "optB88-vdW": -1.48, "RPBE": -0.95, "range": "0.76 eV, 54% of their mean size (0.23 eV without RPBE)", "signs": "agree"}, "mean_of_all_copies_eV": {"rev-vdW-DF2": -1.51, "r²SCAN+rVV10": -1.74, "optB88-vdW": -1.47, "RPBE": -0.99}, "in_rev-vdW-DF2": {"copies_by_their_bonds": {"I to 1 Co and 1 Si": 4}, "bonds_to_the_slab_Å": {"I–Co": "2.60 to 2.66", "I–Si": "2.67 to 2.79"}, "to_the_nearest_other_copy_Å": "3.98 to 4.35", "mean_bader_charge_e": -0.28, "work_function_eV": 4.82, "largest_move_of_a_slab_atom_Å": 0.19, "the_last_copy's_wavenumbers_cm-1": "45 54 111", "structure_Å": "I 5.34 5.33 2.20; I -1.25 7.94 2.17; I 6.41 9.68 2.17; I 8.81 2.72 2.14"}}, {"copies": 5, "per_nm²": 4.1, "each_further_copy_eV": {"rev-vdW-DF2": -1.55, "r²SCAN+rVV10": -1.74, "optB88-vdW": -1.53, "RPBE": -1.03, "range": "0.71 eV, 49% of their mean size (0.21 eV without RPBE)", "signs": "agree"}, "mean_of_all_copies_eV": {"rev-vdW-DF2": -1.52, "r²SCAN+rVV10": -1.74, "optB88-vdW": -1.48, "RPBE": -1.0}, "in_rev-vdW-DF2": {"copies_by_their_bonds": {"I to 1 Co and 1 Si": 5}, "bonds_to_the_slab_Å": {"I–Co": "2.61 to 2.65", "I–Si": "2.67 to 2.77"}, "to_the_nearest_other_copy_Å": "3.99 to 4.61", "mean_bader_charge_e": -0.28, "work_function_eV": 4.78, "largest_move_of_a_slab_atom_Å": 0.18, "the_last_copy's_wavenumbers_cm-1": "45 53 112", "structure_Å": "I 6.52 1.72 2.27; I 1.55 -0.04 2.18; I 7.32 7.01 2.18; I 1.29 8.05 2.17; I 0.25 3.73 2.15"}}, {"copies": 6, "per_nm²": 4.9, "each_further_copy_eV": {"rev-vdW-DF2": -1.43, "r²SCAN+rVV10": -1.6, "optB88-vdW": -1.43, "RPBE": -0.79, "range": "0.81 eV, 62% of their mean size (0.17 eV without RPBE)", "signs": "agree"}, "mean_of_all_copies_eV": {"rev-vdW-DF2": -1.5, "r²SCAN+rVV10": -1.72, "optB88-vdW": -1.47, "RPBE": -0.96}, "in_rev-vdW-DF2": {"copies_by_their_bonds": {"I to 1 Co and 1 Si": 5, "I to 1 Co": 1}, "bonds_to_the_slab_Å": {"I–Co": "2.56 to 2.64", "I–Si": "2.65 to 2.79"}, "to_the_nearest_other_copy_Å": "3.97 to 4.24", "mean_bader_charge_e": -0.26, "work_function_eV": 4.94, "largest_move_of_a_slab_atom_Å": 0.17, "the_last_copy_is_bonded": "I to 1 Co", "the_last_copy's_wavenumbers_cm-1": "28 47 117", "structure_Å": "I 7.54 6.35 2.13; I 6.50 1.98 2.17; I 1.31 0.86 2.14; I 1.03 8.79 2.16; I -0.15 4.56 2.18; I 3.75 5.31 2.68"}}, {"copies": 7, "per_nm²": 5.8, "each_further_copy_eV": {"rev-vdW-DF2": -1.18, "r²SCAN+rVV10": -1.4, "optB88-vdW": -1.13, "RPBE": -0.53, "range": "0.87 eV, 82% of their mean size (0.27 eV without RPBE)", "signs": "agree"}, "mean_of_all_copies_eV": {"rev-vdW-DF2": -1.46, "r²SCAN+rVV10": -1.67, "optB88-vdW": -1.42, "RPBE": -0.9}, "in_rev-vdW-DF2": {"copies_by_their_bonds": {"I to 1 Co and 1 Si": 6, "I to 1 Co": 1}, "bonds_to_the_slab_Å": {"I–Co": "2.57 to 2.70", "I–Si": "2.65 to 2.77"}, "to_the_nearest_other_copy_Å": "3.80 to 4.16", "mean_bader_charge_e": -0.27, "work_function_eV": 4.82, "largest_move_of_a_slab_atom_Å": 0.16, "the_last_copy_is_bonded": "I to 1 Co and 1 Si", "the_last_copy's_wavenumbers_cm-1": "54 69 105", "structure_Å": "I -0.09 4.57 2.15; I 6.49 1.91 2.18; I 6.00 9.63 2.08; I 7.66 6.13 2.15; I 1.08 8.79 2.18; I 3.78 5.35 2.68; I 1.57 1.07 2.08"}}, {"copies": 8, "per_nm²": 6.6, "each_further_copy_eV": {"rev-vdW-DF2": -0.81, "r²SCAN+rVV10": -0.93, "optB88-vdW": -0.77, "RPBE": -0.05, "range": "0.88 eV, 138% of their mean size (0.16 eV without RPBE)", "signs": "agree"}, "mean_of_all_copies_eV": {"rev-vdW-DF2": -1.38, "r²SCAN+rVV10": -1.58, "optB88-vdW": -1.34, "RPBE": -0.8}, "in_rev-vdW-DF2": {"copies_by_their_bonds": {"I to 1 Co and 1 Si": 6, "I to 1 Co": 2}, "bonds_to_the_slab_Å": {"I–Co": "2.57 to 2.70", "I–Si": "2.65 to 2.73"}, "to_the_nearest_other_copy_Å": "3.72 to 3.91", "mean_bader_charge_e": -0.26, "work_function_eV": 4.88, "largest_move_of_a_slab_atom_Å": 0.2, "the_last_copy_is_bonded": "I to 1 Co and 1 Si", "the_last_copy's_wavenumbers_cm-1": "46 76 113", "structure_Å": "I 1.90 5.17 2.06; I 6.07 9.56 2.12; I 8.94 2.83 2.14; I 5.62 5.62 2.00; I 5.17 1.90 2.65; I -2.25 6.94 2.64; I 1.03 8.91 2.14; I -2.28 11.77 2.06"}}, {"copies": 9, "per_nm²": 7.4, "each_further_copy_eV": {"rev-vdW-DF2": -0.83, "r²SCAN+rVV10": -0.82, "optB88-vdW": -0.89, "RPBE": -0.1, "range": "0.79 eV, 120% of their mean size (0.07 eV without RPBE)", "signs": "agree"}, "mean_of_all_copies_eV": {"rev-vdW-DF2": -1.32, "r²SCAN+rVV10": -1.49, "optB88-vdW": -1.29, "RPBE": -0.72}, "in_rev-vdW-DF2": {"copies_by_their_bonds": {"I to 1 Co and 1 Si": 3, "I to 1 Co": 3, "I to 2 Si": 3}, "bonds_to_the_slab_Å": {"I–Co": "2.53 to 2.64", "I–Si": "2.62 to 2.76"}, "to_the_nearest_other_copy_Å": "3.77 to 3.78", "mean_bader_charge_e": -0.26, "work_function_eV": 4.86, "largest_move_of_a_slab_atom_Å": 0.15, "the_last_copy_is_bonded": "I to 1 Co", "the_last_copy's_wavenumbers_cm-1": "60 68 120", "structure_Å": "I 6.57 9.74 2.19; I 5.34 1.94 2.61; I 7.83 6.17 2.19; I 9.09 2.61 2.19; I 4.08 5.50 2.61; I 1.65 2.62 2.20; I -0.87 9.75 2.20; I 0.39 6.18 2.20; I 2.82 9.07 2.61"}}], "denser_layers": "With 10 copies PET-MAD's relaxations left no such layer: two copies came within bonding distance (26 starts); a copy rose out of contact with the slab (6 starts). DFT didn't try that count. So the last row is where the search ended, and a real layer may saturate before or after it.", "whether_the_methods_agree_on_further_copies": {"margin_eV": 0.05, "on_each_member's_sign": {"agree": 9, "disagree": 0}, "on_each_pair's_order": {"agree": 24, "disagree": 3, "too_close_to_tell": 9}}, "run_times": ["a search for a fragment's layers with the learned potential PET-MAD (102 atoms): 2,004 s on 16 vCPUs (AMD EPYC).", "anneals by molecular dynamics, and relaxations with a learned potential, and not DFT, 9 runs (91 to 99 atoms): 31 to 132 s each on one shared H100.", "relaxations with a learned potential, and not DFT, 9 runs (91 to 99 atoms): 1 to 2 s each on one shared H100.", "rev-vdW-DF2 relaxation of a slab in our DFT code, 36 runs (90 to 99 atoms): 25 to 386 s each on 16 vCPUs (AMD EPYC, Intel Xeon).", "rev-vdW-DF2 single point on a slab in our DFT code, with a search for lower electronic states, 11 runs (90 to 99 atoms): 28 to 854 s each on 16 vCPUs (AMD EPYC, Intel Xeon).", "r²SCAN+rVV10 single point on a slab in our DFT code, with a search for lower electronic states, 10 runs (90 to 99 atoms): 116 to 427 s each on 16 vCPUs (AMD EPYC, Intel Xeon).", "optB88-vdW single point on a slab in our DFT code, with a search for lower electronic states, 10 runs (90 to 99 atoms): 38 to 129 s each on 16 vCPUs (AMD EPYC, Intel Xeon).", "RPBE single point on a slab in our DFT code, with a search for lower electronic states, 10 runs (90 to 99 atoms): 27 to 76 s each on 16 vCPUs (AMD EPYC, Intel Xeon).", "rev-vdW-DF2 force constants of an adsorbate by finite differences in our DFT code, 9 runs (91 to 99 atoms): 68 to 269 s each on 16 vCPUs (AMD EPYC, Intel Xeon)."]}